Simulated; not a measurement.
{"formula": "FeTaTe3", "space_group": "P2_1/m", "property": "vacancy", "of": {"defect": "Ta vacancy", "ends_as": "Fe on Ta's site beside a vacancy of Fe", "charge": 0}, "method": {"name": "r²SCAN+rVV10 supercell, relaxed in a fixed cell", "program": "dft", "known_error": "In 25 pure metals the vacancy's energy was 0.3 eV from the measured one on average and up to 1.1 eV off, and five vacancies other than O's in compounds with a gap were 0.2 to 1.1 eV too low; no alloy or metallic compound was checked, and of magnetic compounds only two oxides, whose O vacancies were 0.3 and 0.9 eV too high."}, "notes": ["It is in an antiferromagnetic supercell of 60 atoms that repeats every 10.4 Å.", "In the compound the chemical potential of Ta is at most its element's, and wherever it is lower, the vacancy costs less by as much.", "This functional tends to spread holes that may really be localised, with a distortion and a deep level, and no starting structure was made to localise a single one.", "Only the neutral defect was calculated, though in a crystal with a gap a charged one may cost less.", "The values leave out spin–orbit coupling.", "The remaining notes are on the crystal's structure and ground state.", "r²SCAN's large moments can open a gap in a chalcogenide or pnictide of Fe, Co or Ni that is really a metal, as FeSe is, though a real gap may also be over twice as wide.", "r²SCAN+rVV10 can choose the wrong magnetic order, or give one to a crystal that really has none."], "structure": {"cell": {"a": 7.625, "b": 3.692, "c": 10.415, "beta": 114.09}, "sites": [["Fe", "2e", 0.0342, 0.25, 0.402], ["Ta", "2e", 0.9607, 0.25, 0.8008], ["Te", "2e", 0.2285, 0.25, 0.6783], ["Te", "2e", 0.3239, 0.25, 0.3387], ["Te", "2e", 0.7865, 0.25, 0.0005]], "relaxed_in": "r²SCAN+rVV10", "starting_structure": "a calculated one from the Materials Project"}, "values": {"formation_energy_with_its_atom_put_in_its_element_eV": 2.02, "the_same_with_no_atom_moved_eV": 3.12, "element_as": "bcc Ta (space group Im-3m)", "change_of_net_moment_muB": null}, "ground_state": {"method": "r²SCAN+rVV10", "program": "dft", "energy_above_hull_meV_per_atom": 0, "magnetic_order": "antiferromagnetic"}, "notes_on_the_results": {"notes": ["Relaxing moves the nearest atoms: 6 Te by 0.06 to 0.20 Å inwards; 2 Fe by between 2.70 Å inwards and 0.04 Å outwards. One Fe atom moves into the empty site and leaves its own, so the defect is an antisite beside a vacancy of Fe. The distances that shorten by 0.4 Å or more, to under 3.6 Å, are 1 Fe–Te from 4.49 to 2.66 Å, 2 Fe–Te from 5.28 to 2.70 Å, 1 Fe–Te from 3.82 to 2.72 Å and 1 Fe–Fe from 3.69 to 2.87 Å.", "It has a net moment of 0.58 μB. This cell's electrons don't divide between the spins in whole numbers, as a lone defect's would, so its moment is unsure. The crystal's gap in r²SCAN+rVV10 is 0.07 eV, and the vacancy leaves 1.0 holes in the valence band or near it. Electrons or holes crowd the band of so small a cell, and an estimate of that, 0.02 eV, has been taken off the energy.", "A learned potential (PET-OMat) gave DFT its first guess, and found no other low minimum by pushing the atoms around this vacancy. Ten further starting structures for DFT had a new bond or two between the vacancy's anions, or one anion moved into the empty site. Those gave no clearly lower form. The potential also relaxed nearby atoms of other elements into the empty site. Only its lowest result was a further starting structure for DFT, with one Fe moved in from 2.8 Å away. That led to the lowest form. No run began with a new bond between the anions around the site that the Fe left, which might lower the form with the moved Fe. A form with the site still empty could persist behind a barrier, which wasn't calculated. Such a search can miss a still lower form. Also relaxed: the same site from its first guess, 0.75 eV higher (its largest move is Te's 0.85 Å and its shortest new contact is Te–Te at 3.03 Å); the same site from the undistorted crystal, 0.88 eV higher (its largest move is Te's 0.15 Å and its highest filled level lies about 0.0 eV above the valence band); the same site from a starting structure with an anion in the empty site, 1.19 eV higher (its largest move is Te's 1.02 Å, its shortest new contact is Te–Te at 2.88 Å and its highest filled level lies about 0.0 eV above the valence band); the same site from a starting structure with an anion in the empty site, 2.43 eV higher. Part of that comparison is only on the relaxation's coarser k-points."]}, "run_times": {"this_property": ["The learned potential PET-OMat, relaxations of a supercell with a vacancy (59 atoms, 1 defect position): 1.8 min on 16 vCPUs (AMD EPYC).", "r²SCAN+rVV10 relaxation in a fixed cell, 12 runs (59 atoms, 6 k-points, spin-polarised): from 95 s (7 steps) to 6.2 min (20 steps) on 16 vCPUs (AMD EPYC), summing to 36 min.", "r²SCAN+rVV10 single point, 15 runs (spin-polarised): from 23 s (10 atoms, 144 k-points) to 1.9 min (59 atoms, 24 k-points) on 16 vCPUs (AMD EPYC), summing to 15 min.", "r²SCAN+rVV10 single point (10 atoms, 36 k-points, spin-polarised): 21 s on 4 vCPUs (AMD EPYC).", "r²SCAN+rVV10 relaxation in a fixed cell, 3 runs (6 k-points, spin-polarised): from 3.9 min (59 atoms, 6 steps) to 11 min (59 atoms, 7 steps) on 16 vCPUs (Intel Xeon), summing to 20 min.", "r²SCAN+rVV10 single point, 2 runs (59 atoms, spin-polarised): 2.4 min (6 k-points) and 4.4 min (24 k-points) on 16 vCPUs (Intel Xeon).", "r²SCAN+rVV10 single point, 2 runs (59 atoms, 6 k-points, spin-polarised): 5.1 to 12 min each on 4 vCPUs (Intel Xeon).", "Together these used 22 vCPU-hours.", "Its runs, timed or not, include those on the perfect crystal, but not any shared ones behind its element's energy.", "Besides those, the learned potential PET-OMat, relaxations with an atom of another element moved into the empty site: 5 min on 16 vCPUs (AMD EPYC), for 64 vacancies at once."]}}